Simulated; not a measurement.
{"formula": "Pt6Ag5", "space_group": "C2/m", "property": "optical response and colour of a metal", "method": {"name": "r²SCAN", "program": "dft", "known_error": "In our tests on 21 metals, its reflectance near 633 nm missed the measured one by 4 percentage points in the median, but by 19 to 28 in copper, TiN and AuAl₂, and in an earlier test by 38 in VN."}, "notes": ["The spectrum is that of independent particles, without local fields or spin–orbit coupling. The free electrons' damping isn't calculated, but taken as 0.1 eV. The transitions between bands are smeared by 0.1 eV, and their lifetimes, which would smooth peaks and dips, are left out.", "A reflectance is a flat surface's at normal incidence, and the colour is that of its mirror reflection in daylight. They and ε are means over polarisations. The film is free-standing and has that mean ε, and the sunlight is AM1.5G. The sphere is far smaller than the wavelength, and a value for a range is a mean over photon energy.", "r²SCAN puts the filled d bands of Ag too high, so any transitions from them begin too low, in a true metal by some tenths of an eV.", "The lowest plasmon is taken as the first energy at which ε₁ rises through zero with an ε₂ under 2, or under 5 if that zero is sharp. The strongest peak of energy loss can lie far higher. Over 8 eV ε₁ often grazes zero, so the plasmon can be many eV wide, and another zero could have counted. Its energy hasn't been tested against measurement."], "structure": {"cell": {"a": 14.903, "b": 2.789, "c": 8.51, "beta": 93.91}, "sites": [["Pt", "4i", 0.1875, 0, 0.901], ["Pt", "4i", 0.2731, 0, 0.3735], ["Pt", "4i", 0.4466, 0, 0.2647], ["Ag", "2a", 0, 0, 0], ["Ag", "4i", 0.0855, 0, 0.4482], ["Ag", "4i", 0.3652, 0, 0.82]], "relaxed_in": "r²SCAN", "starting_structure": "a calculated one from the Alexandria database"}, "values": {"unscreened_plasma_energy_of_free_electrons_eV": 4.44, "least_unscreened_plasma_energy_over_polarisations_eV": 3.11, "polarisation_of_plasmon_and_onset": "in the direction in which the crystal conducts best", "lowest_plasmon_eV": 23.06, "interband_onset_eV": null, "reflectance_percent": {"450 nm": 59, "550 nm": 64, "633 nm": 68, "650 nm": 69}, "permittivity_at_633_nm": {"ε1": -13, "ε2": 20}, "interband_ε2": {"0.5 eV": 130, "0.75 eV": 77, "1 eV": 53, "1.25 eV": 39, "1.5 eV": 29, "2 eV": 19, "3 eV": 11, "5 eV": 4.8}, "plasmonic_quality_−ε1/ε2_at_633_nm": 0.65, "colour_CIELAB": {"L*": 84, "a*": 1, "b*": 5, "C*": 5}, "sunlight_absorbed_by_an_opaque_piece_percent": 30, "daylight_through_a_10_nm_film_percent": 24, "width_of_hyperbolic_range_eV": 0.0, "absorption_of_a_small_sphere_in_water_um2_per_um3": {"400 to 700 nm": 17, "700 to 1350 nm": 3.4}, "mean_interband_ε2_from_800_to_2500_nm": 60}, "ground_state": {"method": "r²SCAN", "program": "dft", "energy_above_hull_meV_per_atom": 38, "magnetic_order": "none"}, "notes_on_the_results": {"notes": ["The free electrons' plasma energy is 4.44 eV (6.0 along b, 3.7 at 30° from c and 3.1 at 26° from a). The plasmon is given for light polarised in the direction in which the crystal conducts best. That polarisation's ε₁ first rises through zero at 6.05 eV, but with an ε₂ of 4.4 that is too damped to count as a plasmon. With such a loss a zero counts only if its width is under a fifth of its energy, and this one's width is more than that energy. The lowest zero that is sharp, or has little loss, is the plasmon at 23.06 eV.", "For light polarised in the direction in which the crystal conducts best, the ε₂ of the transitions between bands is already over 1 at 0.3 eV, the lowest energy that is looked at, so no onset is given. A clear window, in which it stays under 1 just above the plasmon, is looked for only where the plasmon lies under 5 eV.", "At 633 nm, depending on the polarisation, the reflectance runs from 67 to 70%, a contrast of 3 points.", "The absorption of a small sphere of it in water has no strong, clear peak between 0.5 and 5 eV, but rises to 92 μm² per μm³ by 5 eV. The sphere's plasmon needs ε₁ near −3.5 and a small ε₂.", "From 6.18 eV to 6.73 eV, ε₁ is negative for one polarisation and positive for another, and that is the widest of several such stretches. But to count as hyperbolic it has to be larger in size than ε₂ in both, and no such range is 0.05 eV wide. Within that stretch it comes nearest at 6.40 eV, where ε is −0.24 + 4.3i along b and 0.28 + 4.1i at 21° from c."]}, "run_times": {"this_property": ["r²SCAN single point with independent-particle optics (11 atoms, 400 k-points, 188 bands, k·p interpolation between the k-points): 2.6 min on 16 vCPUs (Intel Xeon)."]}}